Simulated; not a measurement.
{"material": "amorphous As₁₁Ge₁₁Se₆₂Te₁₆", "family": "infrared chalcogenide glasses", "design": {"base": "Se", "second": "Te", "second_percent": 16, "third": "Ge", "third_percent": 11, "fourth": "As", "fourth_percent": 11}, "nominal_atomic_percent": {"As": 11.0, "Ge": 11.0, "Se": 62.0, "Te": 16.0}, "method": "One cell of this glass, which learned potentials quenched from the melt and DFT then relaxed. One cell's values scatter about the glass's. The melts were cooled under a load, which was chosen to bring six trial glasses near their measured densities. So fast a quench leaves more disorder than a real glass has, and the composition may really crystallise or unmix. VASP then calculated the cells in r²SCAN+rVV10 at one k-point, without spin. A cell counts as relaxed if no force is over 0.15 eV/Å. A learned potential proposes how the ions follow a strain or a field, and directions in which it slides are pinned. That can leave one cell's modulus a fifth too high. The moduli are Voigt's averages, an upper bound. Neighbours are counted within 0.4 Å of the sum of their covalent radii but not across four-membered rings, and their means are over the atoms. The mean bond length averages each kind of bond's median. The formation energy is from the elements' crystals and molecules, whose runs had their own cutoff and k-meshes, with no correction. The electrons' responses are plain r²SCAN's. The spectrum is of independent electrons on a finer mesh, with the empty bands raised by HSE06's shift. Tauc's line is fitted where α is 100,000 to 400,000 per cm. The index is at 1550 nm, from that spectrum alone. The index leaves out the defects' absorption, below the Tauc gap or under 0.25 eV in r²SCAN. A nearly gapless cell's index can be a fifth from the others'.", "check_against_measurements": {"summary": "Against measurements on chalcogenide films and glasses, this method's mean error, and its root-mean-square error in a change, were: density 3% low and 4% (32 cases, and 1 with no value); Young's modulus 14% low and 20% (32 cases); index 7% high and 11% (18 cases); dielectric constant κ 4% high and 24% (8 cases, and 2 with no value); Tauc gap 22% low and 29% (27 cases). Over amorphous materials of all sorts, they were 1% high and 2% for 50 bond lengths, and 1% high and 13% for 53 coordination numbers. Between like materials the Tauc gap did no better than predicting no change. There were too few cases to judge dielectric constant κ. No formation energy or thermal conductivity was compared.", "properties": {"density": {"bar": "met", "least_change_taken_as_resolved": "10%"}, "Young's modulus": {"bar": "missed, with an error in a change of 20%, against a bar of 13% and 44% for predicting no change", "least_change_taken_as_resolved": "22%"}, "refractive index": {"bar": "missed, with an error in a change of 11%, against a bar of 3.5% and 22% for predicting no change", "least_change_taken_as_resolved": "13%"}, "mean bond length": {"bar": "missed, with an error in a change of 2.7% among films, against a bar of 2% and 22% for predicting no change", "least_change_taken_as_resolved": "4%"}, "mean coordination number": {"bar": "missed, with an error in a change of 13% (15% among films), against a bar of 10% and 69% for predicting no change", "least_change_taken_as_resolved": "17%"}}, "failed": {"Tauc gap, between like materials": "an error in a change of 29%, against a bar of 9% and 24% for predicting no change"}}, "atoms_in_the_cell": {"As": 12, "Ge": 11, "Se": 63, "Te": 16}, "density_g_per_cm3": 4.47, "youngs_modulus_gpa": 12.139, "mean_coordination": 2.412, "mean_bond_length_angstrom": 2.466, "formation_energy_ev_per_atom": -0.033, "bulk_modulus_gpa": 11.975, "shear_modulus_gpa": 4.56, "failures": [], "structure_from_the_learned_potential": {"cubic_cell_side_angstrom": 14.668, "positions_angstrom": {"As": [[9.225, 0.911, 13.647], [12.713, 0.1, 0.597], [5.682, 3.97, 0.853], [7.773, 1.684, 10.75], [7.952, 8.3, 9.372], [6.195, 14.087, 8.365], [14.646, 4.862, 3.147], [2.55, 5.619, 5.699], [10.825, 2.351, 6.429], [1.84, 11.401, 6.708], [0.17, 1.558, 11.48], [9.014, 8.003, 6.046]], "Ge": [[7.049, 11.425, 10.884], [1.163, 2.797, 7.188], [1.05, 14.218, 5.886], [9.412, 11.155, 4.311], [9.14, 13.721, 1.919], [14.523, 8.095, 13.019], [12.815, 13.37, 11.845], [3.695, 8.472, 6.908], [1.005, 8.134, 9.353], [13.125, 10.131, 10.481], [3.823, 4.163, 11.866]], "Se": [[8.52, 9.784, 7.573], [5.672, 0.44, 10.473], [5.641, 7.534, 5.923], [9.36, 5.978, 14.208], [12.136, 8.489, 9.099], [10.916, 3.723, 11.811], [1.78, 9.102, 13.911], [12.519, 0.939, 11.16], [9.493, 8.813, 11.178], [7.103, 5.792, 11.034], [12.327, 3.4, 7.997], [0.818, 10.381, 10.148], [5.986, 6.056, 2.131], [7.566, 1.083, 7.258], [2.989, 2.677, 8.693], [11.224, 10.901, 5.88], [14.188, 2.893, 1.923], [8.518, 13.09, 5.345], [3.841, 6.218, 12.946], [0.253, 6.7, 11.123], [13.304, 9.328, 2.445], [7.993, 12.642, 9.061], [7.382, 13.979, 3.5], [10.585, 6.023, 12.251], [7.868, 3.312, 1.412], [10.914, 0.582, 2.245], [9.804, 0.795, 8.051], [10.873, 3.873, 2.93], [13.579, 6.409, 14.505], [7.868, 13.837, 14.636], [3.226, 7.379, 8.958], [13.968, 1.739, 8.247], [1.937, 1.658, 5.282], [4.133, 10.785, 7.066], [9.892, 11.467, 2.023], [11.345, 8.584, 5.551], [13.333, 14.161, 5.679], [14.401, 13.587, 2.026], [8.877, 10.828, 12.273], [0.455, 12.981, 11.953], [1.91, 7.985, 5.355], [0.437, 4.982, 6.697], [14.395, 3.656, 12.644], [2.046, 4.228, 10.229], [5.817, 3.901, 10.483], [4.13, 13.31, 1.363], [11.694, 13.011, 13.953], [3.743, 2.162, 13.066], [5.264, 2.056, 2.416], [0.564, 6.566, 1.461], [0.709, 0.221, 13.433], [2.163, 12.588, 4.596], [7.396, 2.321, 13.022], [2.402, 4.715, 3.48], [8.174, 9.145, 4.114], [9.465, 4.264, 6.649], [5.331, 12.297, 12.266], [9.281, 14.565, 11.49], [11.896, 12.097, 10.081], [1.767, 13.45, 8.018], [2.656, 12.497, 14.484], [12.715, 9.602, 12.763], [6.006, 9.414, 10.156]], "Te": [[11.401, 8.166, 1.419], [4.007, 7.46, 1.204], [11.63, 6.184, 3.439], [5.547, 3.546, 5.3], [6.023, 5.381, 7.267], [0.704, 11.037, 0.768], [12.219, 3.196, 13.964], [8.372, 3.819, 4.173], [1.701, 2.758, 0.141], [6.059, 11.015, 1.331], [2.893, 1.082, 2.143], [5.266, 10.025, 13.558], [13.083, 12.365, 3.879], [14.003, 8.235, 7.345], [4.23, 9.59, 2.921], [6.704, 6.214, 13.539]]}}, "structure_relaxed_by_dft": {"cubic_cell_side_angstrom": 14.794, "positions_angstrom": {"As": [[9.36, 0.744, 13.738], [12.871, 0.034, 0.381], [5.712, 4.058, 0.978], [7.712, 1.584, 10.953], [7.834, 8.42, 9.375], [6.049, 14.458, 8.403], [0.042, 4.876, 3.107], [2.695, 5.549, 5.578], [10.67, 2.084, 6.295], [1.628, 11.268, 6.449], [0.048, 1.577, 11.509], [9.128, 8.233, 6.208]], "Ge": [[6.931, 11.628, 10.834], [1.24, 2.762, 7.339], [1.045, 14.302, 5.935], [9.618, 11.338, 4.406], [9.341, 13.874, 1.969], [14.652, 8.229, 13.135], [12.929, 13.467, 11.815], [3.604, 8.415, 7.012], [0.983, 8.037, 9.513], [13.277, 10.182, 10.548], [3.982, 4.138, 12.077]], "Se": [[8.716, 9.985, 7.772], [5.516, 0.506, 10.604], [5.697, 7.652, 6.157], [9.506, 6.1, 14.531], [12.259, 8.418, 9.349], [10.976, 3.881, 12.045], [1.824, 9.106, 14.078], [12.496, 0.933, 11.276], [9.166, 8.782, 11.359], [7.173, 5.921, 11.267], [12.394, 3.366, 7.392], [0.856, 10.321, 10.231], [6.007, 6.197, 2.194], [7.561, 1.372, 7.482], [2.944, 2.564, 8.963], [11.453, 11.025, 5.935], [14.334, 2.894, 1.961], [8.906, 13.33, 5.474], [3.949, 6.178, 13.163], [0.285, 6.692, 11.367], [13.508, 9.215, 2.661], [7.788, 12.917, 9.007], [7.778, 14.36, 3.692], [10.728, 6.17, 12.56], [7.903, 3.386, 1.647], [11.152, 0.591, 2.084], [9.784, 1.009, 8.307], [10.84, 3.918, 3.056], [13.579, 6.524, 14.676], [7.932, 13.981, 0.11], [3.197, 7.279, 9.052], [14.033, 1.865, 8.268], [2.359, 1.469, 5.705], [3.867, 10.752, 7.175], [10.073, 11.616, 2.11], [11.46, 8.696, 5.664], [13.536, 14.642, 5.336], [14.562, 13.682, 1.823], [9.041, 11.102, 11.799], [0.472, 13.151, 11.829], [1.92, 7.888, 5.375], [0.612, 4.916, 6.619], [14.486, 3.651, 12.747], [2.122, 4.171, 10.515], [5.989, 3.95, 10.681], [4.021, 13.553, 1.308], [11.9, 12.977, 13.948], [3.944, 2.15, 13.327], [5.296, 1.961, 2.403], [0.558, 6.619, 1.371], [0.781, 0.18, 13.362], [2.205, 12.745, 4.587], [7.574, 2.298, 13.211], [2.467, 4.659, 3.371], [8.289, 9.374, 4.259], [9.504, 4.165, 6.615], [5.301, 12.436, 12.36], [9.17, 14.473, 11.606], [12.105, 12.163, 10.023], [1.185, 13.102, 7.977], [2.613, 12.613, 14.541], [12.853, 9.752, 12.859], [5.899, 9.617, 10.089]], "Te": [[11.682, 8.214, 1.418], [3.972, 7.639, 1.336], [11.754, 6.172, 3.49], [5.746, 3.608, 5.292], [6.25, 5.408, 7.279], [0.737, 11.096, 0.726], [12.341, 3.257, 14.119], [8.367, 4.446, 4.148], [1.798, 2.707, 0.119], [6.163, 11.15, 1.359], [2.861, 1.122, 2.236], [5.565, 10.175, 13.661], [13.272, 12.654, 3.812], [14.045, 8.033, 7.555], [4.214, 9.804, 2.91], [6.773, 6.218, 13.778]]}}, "run_times": ["melt and quench on a learned NEP in LAMMPS, and an anneal on PET-MAD-S 1.6, 6 runs (98 to 102 atoms): 1,117 to 1,176 s each on 4 vCPUs (AMD EPYC).", "r²SCAN+rVV10 relaxation in VASP, 6 runs (98 to 102 atoms): 499 to 1,774 s each on 16 vCPUs (AMD EPYC).", "r²SCAN response to a field in VASP, 4 runs (98 to 102 atoms): 2,394 to 2,899 s each on 16 vCPUs (AMD EPYC).", "r²SCAN+rVV10 force constants in VASP, 4 runs (98 to 102 atoms): 573 to 830 s each on 16 vCPUs (AMD EPYC).", "r²SCAN+rVV10 elastic constants in VASP, 6 runs (98 to 102 atoms): 970 to 3,338 s each on 16 vCPUs (AMD EPYC, Intel Xeon).", "HSE06 levels in VASP, 4 runs (98 to 102 atoms): 164 to 298 s each on 16 vCPUs (AMD EPYC).", "r²SCAN optical spectrum in VASP, 4 runs (98 to 102 atoms): 467 to 1,035 s each on 16 vCPUs (AMD EPYC, Intel Xeon)."]}